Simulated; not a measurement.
{"material": "amorphous SiO₂/largely crystalline HfO₂ with an oxide layer of 75% Sn and 25% W", "family": "dipole layers between amorphous silica and largely crystalline hafnia", "design": {"dopant": "Sn", "codopant": "W", "share": 25}, "added_cations_1e14_per_cm2": {"Sn": 5.44, "W": 1.81}, "method": "Learned potentials made this structure. NEP89 quenched the two films, and PET-MAD relaxed them, and then, with every mass set to 25 u, melted the middle of the stack at 5000 K, held it at 3200 K for 4.5 ps, cooled it to 1400 K in 9 ps and then to 100 K, and relaxed it. r²SCAN at 500 eV (PAW, Γ point, dipole correction) then relaxed it for up to 12 steps, towards 0.12 eV/Å. Atoms tagged 0 stayed where the potentials put them, and those tagged 2 moved as one body. The undoped stacks' and crystalline oxides' values were calculated beforehand in the DFT code, with the same PAW files. A threshold shift is the vacuum step of a blank, which is the same stack with a layer of HfO₂, less this stack's.", "check_against_measurements": "This method missed its check: for six elements, differences between mean shifts were 0.32 V off, where 0.25 was allowed and predicting no change gives 0.44. That supports a large change's direction, and not its size. The other quantities are unchecked. No measured shift was compared for Sn. No measured shift was compared for W.", "limits": "There is no silicon channel, gate metal or fixed charge, and the layer was put at the interface by hand. The potentials have no explicit long-range electrostatics. PET-MAD's energies favour large dipoles more than r²SCAN's do, so it probably exaggerates differences between layers. The slab's free faces can set its gap. The melt's height is fixed by an assumed volume for each oxide, which the added thickness mostly repeats.", "note": "This is one small glass. Its step scatters from glass to glass by 0.6 to 1.2 V, depending on the layer, so only the mean of many is a prediction. A state's shares are as the DFT code divides it among the atoms, and another division would give other shares.", "zero_of_the_shifts": "The blank only adds HfO₂ to HfO₂, which should shift nothing, yet its vacuum step lies 0.26 ± 0.05 V from that of the stack with no layer, for an unknown cause. So the zero of these shifts is unsure by about that much, and those from the blank were mostly more negative than the measured ones. This layer's mean shift is negative from the blank and positive from the stack with no layer, so the calculation doesn't show which way it moves a threshold.", "threshold_shift_of_all_cells_V": {"mean": -0.111, "standard_error": 0.076, "cells": 116, "mean_from_the_stack_with_no_layer": 0.153}, "r2SCAN": {"vacuum_step_hafnia_less_silica_eV": -0.812, "slab_gap_eV": 2.796, "highest_filled_state_shares": {"Si": 0.0, "O": 0.96, "Hf": 0.04, "Sn": 0.0, "W": 0.0}, "lowest_empty_state_shares": {"Si": 0.03, "O": 0.53, "Hf": 0.03, "Sn": 0.26, "W": 0.15}, "threshold_shift_V": -0.716, "largest_force_left_eV_per_angstrom": 0.357, "dopants": {"Sn": {"effective_coordination_number": 4.62, "oxygen_bond_angstrom": 1.992, "share_of_its_oxygens_on_Si": 0.52, "share_of_its_oxygens_on_Hf": 0.3}, "W": {"effective_coordination_number": 4.52, "oxygen_bond_angstrom": 1.831, "share_of_its_oxygens_on_Si": 0.1, "share_of_its_oxygens_on_Hf": 0.5}}, "Si_O_Si_bridges": 40, "oxygens_on_one_Si": 16, "O_O_bonds": 0}, "structure_from_the_learned_potentials": {"cell_angstrom": [10.5, 10.5, 30.0], "elements": "Si O O O O O O O O O Si O Si O O Si Si Si O O O O Si O O O O O Si O O Si O O O Si Si O O O O O O O O Si O Si O O Si Si Si O Si Si Si Si O O Si O O Si O O O Si O O Si O O O Hf Hf Hf O O Hf Hf O O O O Hf O O O Hf O O Hf O O O Hf O O Hf Hf Hf O Hf O O O O Hf O Hf O O O Hf Hf O O O O Hf O Hf O Hf O O O O Hf O O O O O O O Hf O O O O Hf Hf Sn Sn Sn W O O O O O O O O Sn O O O O O O O O Sn Sn W O O", "tags": "10111111100010110000100100100100111111000100100010111111100011001100011121121111111122221112121212122121122122222111212221212212122211211121122211111111111111111111111111", "positions_angstrom": [[6.548, 4.432, 11.887], [1.604, 3.578, 8.869], [9.02, 1.666, 9.781], [4.001, 1.501, 13.216], [6.826, 5.954, 12.293], [8.023, 9.824, 10.232], [6.639, 0.586, 12.279], [5.823, 4.566, 10.441], [5.433, 9.358, 10.746], [5.848, 6.997, 9.232], [1.526, 3.075, 7.336], [8.261, 9.441, 5.605], [8.77, 2.643, 13.059], [1.726, 1.472, 7.271], [7.683, 6.979, 14.442], [8.8, 7.088, 15.592], [8.939, 3.014, 6.251], [4.393, 4.19, 7.278], [9.164, 0.213, 7.728], [5.529, 4.785, 6.219], [3.88, 1.026, 10.602], [5.599, 0.946, 6.433], [9.341, 0.075, 6.11], [9.374, 6.82, 12.483], [7.541, 5.536, 7.789], [2.897, 3.779, 6.672], [2.838, 3.263, 11.244], [0.413, 10.182, 5.848], [8.28, 0.438, 9.048], [8.507, 8.467, 16.404], [4.138, 5.215, 8.511], [7.196, 8.347, 6.237], [0.3, 2.967, 11.016], [7.309, 8.536, 12.37], [0.664, 0.354, 10.25], [1.084, 7.493, 14.199], [1.317, 9.461, 9.708], [5.522, 3.704, 12.954], [1.435, 9.415, 8.088], [3.192, 10.084, 6.2], [8.231, 4.339, 5.548], [9.476, 1.346, 12.351], [5.116, 2.912, 7.974], [6.744, 0.899, 8.763], [8.443, 6.626, 9.906], [7.1, 5.345, 6.229], [7.702, 2.66, 7.275], [7.386, 6.855, 8.733], [2.818, 9.216, 10.287], [7.171, 6.848, 5.549], [10.183, 1.49, 10.88], [4.9, 5.792, 9.854], [3.139, 1.761, 11.835], [7.889, 3.512, 11.953], [4.19, 10.043, 10.007], [7.819, 7.093, 12.837], [6.861, 9.749, 11.406], [1.708, 10.411, 6.832], [7.702, 8.119, 7.766], [9.097, 1.572, 5.459], [3.454, 6.796, 12.638], [1.17, 5.381, 10.627], [4.488, 10.1, 8.429], [6.295, 1.896, 7.572], [0.368, 8.286, 10.168], [1.788, 6.729, 12.89], [5.653, 8.899, 6.255], [4.717, 10.113, 6.82], [10.487, 3.394, 6.762], [1.768, 1.072, 12.443], [1.518, 3.822, 10.443], [3.961, 6.318, 11.144], [4.842, 6.046, 24.541], [7.383, 0.319, 16.616], [7.588, 7.714, 20.382], [6.281, 9.549, 23.014], [4.055, 3.14, 18.333], [6.944, 7.88, 18.442], [2.071, 8.753, 18.824], [9.382, 1.272, 20.723], [3.978, 8.458, 19.01], [7.769, 3.827, 18.253], [0.027, 0.629, 19.072], [6.473, 6.065, 20.962], [2.4, 6.048, 24.489], [1.03, 2.548, 23.009], [10.093, 9.548, 24.54], [5.166, 0.799, 22.723], [8.907, 3.058, 20.474], [7.176, 4.259, 20.296], [1.055, 9.656, 20.98], [10.415, 7.798, 22.726], [3.98, 8.038, 15.233], [5.167, 7.797, 22.727], [4.208, 6.023, 13.956], [10.416, 4.299, 22.725], [2.224, 5.904, 17.257], [2.4, 2.549, 24.482], [0.953, 9.064, 13.882], [8.946, 4.297, 24.118], [6.284, 2.548, 23.019], [3.243, 5.154, 20.615], [10.093, 6.048, 24.54], [0.738, 7.826, 20.028], [3.898, 10.084, 20.26], [5.166, 4.297, 22.726], [2.442, 0.796, 22.527], [3.565, 4.42, 16.582], [1.031, 6.049, 23.014], [2.4, 9.552, 24.487], [3.694, 4.296, 24.115], [7.651, 2.551, 24.496], [7.694, 4.294, 22.534], [9.37, 8.403, 20.041], [5.612, 0.745, 20.044], [9.508, 5.084, 18.093], [7.694, 0.804, 22.534], [0.88, 2.139, 20.919], [7.693, 7.798, 22.533], [4.841, 9.547, 24.538], [3.694, 0.796, 24.112], [0.494, 9.908, 16.675], [6.28, 6.047, 23.016], [8.617, 5.802, 19.685], [3.695, 7.796, 24.116], [7.651, 9.552, 24.487], [6.45, 9.446, 20.842], [2.444, 4.3, 22.528], [6.308, 2.472, 20.943], [8.945, 7.798, 24.116], [10.094, 2.547, 24.538], [10.415, 0.798, 22.722], [0.551, 6.497, 18.303], [1.184, 1.572, 15.413], [4.842, 2.546, 24.541], [9.622, 2.129, 17.051], [2.357, 3.875, 13.938], [2.151, 0.735, 20.201], [7.651, 6.049, 24.489], [5.673, 1.934, 18.245], [1.349, 6.08, 20.903], [2.443, 7.798, 22.532], [1.031, 9.548, 23.013], [8.946, 0.798, 24.117], [5.951, 1.78, 13.688], [2.066, 0.169, 14.164], [7.661, 1.92, 17.767], [6.851, 9.134, 17.096], [0.676, 4.534, 16.632], [5.218, 2.599, 15.38], [10.244, 6.934, 14.897], [3.882, 6.907, 20.175], [2.506, 4.58, 18.883], [5.426, 9.814, 18.163], [3.732, 2.078, 20.029], [2.123, 7.096, 15.433], [4.168, 4.114, 14.645], [3.835, 8.273, 13.195], [9.825, 3.687, 13.727], [5.016, 4.381, 19.529], [3.82, 7.284, 17.247], [3.346, 9.871, 15.392], [5.893, 8.527, 15.742], [7.81, 0.768, 19.404], [2.239, 1.479, 18.012], [0.776, 3.496, 14.969], [10.196, 6.615, 10.755], [0.574, 0.97, 17.348], [8.598, 5.885, 16.631], [7.805, 2.155, 14.26]]}, "structure_after_r2SCAN": {"cell_angstrom": [10.5, 10.5, 30.0], "elements": "Si O O O O O O O O O Si O Si O O Si Si Si O O O O Si O O O O O Si O O Si O O O Si Si O O O O O O O O Si O Si O O Si Si Si O Si Si Si Si O O Si O O Si O O O Si O O Si O O O Hf Hf Hf O O Hf Hf O O O O Hf O O O Hf O O Hf O O O Hf O O Hf Hf Hf O Hf O O O O Hf O Hf O O O Hf Hf O O O O Hf O Hf O Hf O O O O Hf O O O O O O O Hf O O O O Hf Hf Sn Sn Sn W O O O O O O O O Sn O O O O O O O O Sn Sn W O O", "tags": "10111111100010110000100100100100111111000100100010111111100011001100011121121111111122221112121212122121122122222111212221212212122211211121122211111111111111111111111111", "positions_angstrom": [[6.685, 4.461, 11.864], [1.604, 3.578, 8.869], [9.012, 1.679, 9.791], [4.138, 1.557, 13.061], [6.903, 5.966, 12.354], [8.057, 9.829, 10.24], [6.756, 0.559, 12.367], [5.945, 4.59, 10.42], [5.495, 9.435, 10.756], [5.848, 6.997, 9.232], [1.526, 3.075, 7.336], [8.261, 9.441, 5.605], [8.912, 2.73, 13.096], [1.726, 1.472, 7.271], [8.008, 6.957, 14.461], [9.275, 7.09, 15.476], [8.939, 3.014, 6.251], [4.393, 4.19, 7.278], [9.164, 0.213, 7.728], [5.529, 4.785, 6.219], [4.012, 1.152, 10.474], [5.599, 0.946, 6.433], [9.341, 0.075, 6.11], [9.467, 6.74, 12.412], [7.541, 5.536, 7.789], [2.897, 3.779, 6.672], [2.925, 3.39, 11.155], [0.413, 10.182, 5.848], [8.28, 0.438, 9.048], [9.044, 8.499, 16.264], [4.138, 5.215, 8.511], [7.196, 8.347, 6.237], [0.329, 3.042, 10.997], [7.401, 8.508, 12.38], [0.692, 0.45, 10.183], [1.516, 7.722, 14.139], [1.35, 9.538, 9.715], [5.654, 3.689, 12.897], [1.435, 9.415, 8.088], [3.192, 10.084, 6.2], [8.231, 4.339, 5.548], [9.556, 1.415, 12.362], [5.116, 2.912, 7.974], [6.744, 0.899, 8.763], [8.477, 6.639, 9.876], [7.1, 5.345, 6.229], [7.702, 2.66, 7.275], [7.386, 6.855, 8.733], [2.85, 9.343, 10.32], [7.171, 6.848, 5.549], [10.212, 1.556, 10.868], [4.954, 5.764, 9.824], [3.244, 1.881, 11.686], [8.054, 3.596, 11.965], [4.25, 10.11, 10.009], [7.958, 7.076, 12.851], [6.93, 9.741, 11.447], [1.708, 10.411, 6.832], [7.702, 8.119, 7.766], [9.097, 1.572, 5.459], [3.71, 6.943, 12.529], [1.234, 5.464, 10.568], [4.488, 10.1, 8.429], [6.295, 1.896, 7.572], [0.391, 8.389, 10.229], [2.088, 6.923, 12.816], [5.653, 8.899, 6.255], [4.717, 10.113, 6.82], [10.487, 3.394, 6.762], [1.912, 1.175, 12.298], [1.548, 3.896, 10.424], [4.046, 6.342, 11.054], [5.651, 6.387, 24.214], [8.25, 0.504, 16.413], [8.286, 8.034, 20.034], [7.089, 9.89, 22.687], [4.838, 3.517, 17.943], [7.309, 8.131, 18.202], [2.893, 8.508, 18.457], [10.037, 1.786, 20.386], [4.842, 8.649, 18.733], [8.284, 4.122, 17.909], [0.505, 0.996, 18.783], [7.177, 6.397, 20.666], [3.209, 6.389, 24.163], [1.839, 2.889, 22.682], [10.901, 9.889, 24.214], [5.975, 1.14, 22.396], [9.796, 3.577, 19.8], [7.813, 4.633, 19.91], [1.888, 9.964, 20.578], [11.224, 8.139, 22.399], [4.564, 8.254, 15.016], [5.976, 8.138, 22.4], [4.497, 6.15, 13.78], [11.225, 4.64, 22.398], [2.829, 6.318, 17.158], [3.209, 2.89, 24.155], [1.331, 9.284, 13.829], [9.755, 4.638, 23.791], [7.092, 2.889, 22.692], [4.052, 5.446, 20.348], [10.901, 6.388, 24.214], [1.443, 8.085, 19.768], [4.6, 10.355, 19.861], [5.975, 4.638, 22.4], [3.25, 1.137, 22.2], [4.174, 4.833, 16.384], [1.84, 6.39, 22.688], [3.209, 9.893, 24.16], [4.503, 4.637, 23.788], [8.46, 2.892, 24.17], [8.503, 4.634, 22.207], [10.069, 8.701, 19.695], [6.338, 1.069, 19.688], [10.234, 5.145, 18.022], [8.502, 1.144, 22.207], [1.611, 2.502, 20.591], [8.502, 8.139, 22.206], [5.65, 9.888, 24.211], [4.503, 1.137, 23.786], [1.154, 9.942, 16.703], [7.089, 6.388, 22.69], [9.225, 6.157, 19.373], [4.504, 8.137, 23.789], [8.46, 9.892, 24.16], [7.18, 9.803, 20.524], [3.253, 4.64, 22.201], [7.135, 2.809, 20.619], [9.754, 8.138, 23.79], [10.903, 2.888, 24.211], [11.224, 1.138, 22.396], [1.107, 6.682, 18.183], [1.688, 1.653, 15.267], [5.65, 2.886, 24.214], [10.331, 2.511, 16.711], [2.498, 3.979, 13.894], [2.963, 1.113, 19.994], [8.46, 6.39, 24.162], [6.388, 2.23, 17.879], [2.164, 6.385, 20.622], [3.252, 8.139, 22.205], [1.84, 9.889, 22.686], [9.755, 1.138, 23.79], [6.054, 1.788, 13.732], [2.537, 0.316, 13.972], [8.369, 2.232, 17.413], [7.472, 9.401, 16.798], [1.387, 4.798, 16.557], [5.2, 2.658, 15.326], [10.662, 7.082, 14.673], [4.777, 7.17, 19.968], [3.267, 4.873, 18.663], [6.139, 10.219, 17.854], [4.526, 2.424, 19.677], [2.61, 7.434, 15.347], [4.328, 4.274, 14.474], [4.196, 8.417, 12.995], [10.01, 3.699, 13.794], [5.804, 4.716, 19.152], [4.643, 7.503, 16.928], [3.92, 10.082, 15.15], [6.471, 9.007, 15.384], [8.503, 1.172, 19.123], [2.896, 1.47, 17.815], [0.973, 3.585, 15.053], [10.248, 6.673, 10.682], [1.246, 1.08, 17.139], [9.306, 5.859, 16.467], [7.886, 2.293, 14.282]]}, "run_times": ["melt and quench of 2 cells with the learned potential PET-MAD, 64 runs (170 atoms): 2,104 to 5,144 s each on 4 vCPUs (AMD EPYC, Intel Xeon).", "r²SCAN relaxation, 128 runs (170 atoms): 124 to 938 s each on 16 vCPUs (AMD EPYC, Intel Xeon).", "HSE06 single point, 3 runs (170 atoms): 432 to 1,078 s each on 16 vCPUs (AMD EPYC, Intel Xeon)."]}